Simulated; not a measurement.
{"formula": "Sr2YGaS5", "space_group": "Cmc2_1", "property": "electric field gradients and quadrupole couplings", "method": {"name": "r²SCAN", "program": "dft", "known_error": "In our tests on 74 crystals, 83 quadrupole couplings of various elements lay typically 10% from the measured ones, and within 25% four times in five, though small ones can be far off."}, "notes": ["The gradients are for atoms at rest. Vzz is the tensor's principal value of largest size. A coupling is the size of eQVzz/h, for the isotope's tabulated quadrupole moment Q (Stone, IAEA, INDC(NDS)-0833, 2021). A site's number counts its element's sites in the structure's order.", "The remaining notes are on the crystal's structure and ground state.", "The gap in r²SCAN is typically 20 to 30% too narrow, by our tests."], "caution": "Some of these results are doubtful; see the notes after them.", "structure": {"cell": {"a": 3.94, "b": 17.787, "c": 12.364}, "sites": [["Sr", "4a", 0, 0.1158, 0], ["Sr", "4a", 0, 0.126, 0.3568], ["Y", "4a", 0, 0.2069, 0.6545], ["Ga", "4a", 0, 0.4439, 0.2515], ["S", "4a", 0, 0.0438, 0.6482], ["S", "4a", 0, 0.2935, 0.0069], ["S", "4a", 0, 0.319, 0.3097], ["S", "4a", 0, 0.3542, 0.6755], ["S", "4a", 0, 0.4975, 0.9094]], "relaxed_in": "r²SCAN", "starting_structure": "a calculated one from the Alexandria database"}, "values": {"sites": {"Sr1": {"Vzz_1e21_V_per_m2": -2.75, "asymmetry": 0.93, "isotope": "87Sr", "quadrupole_coupling_size_MHz": 20.3, "highest_NQR_line_MHz": 3.13}, "Sr2": {"Vzz_1e21_V_per_m2": -3.41, "asymmetry": 0.89, "isotope": "87Sr", "quadrupole_coupling_size_MHz": 25.1, "highest_NQR_line_MHz": 3.91}, "Y": {"Vzz_1e21_V_per_m2": -1.02, "asymmetry": 0.77}, "Ga": {"Vzz_1e21_V_per_m2": -5.21, "asymmetry": 0.51, "Vzz_axis": "towards a neighbouring S", "isotope": "69Ga", "quadrupole_coupling_size_MHz": 21.5, "highest_NQR_line_MHz": 11.2}, "S1": {"Vzz_1e21_V_per_m2": 11.1, "asymmetry": 0.64, "isotope": "33S", "quadrupole_coupling_size_MHz": 18.6, "highest_NQR_line_MHz": 9.89}, "S2": {"Vzz_1e21_V_per_m2": -0.66, "asymmetry": 0.09, "isotope": "33S", "quadrupole_coupling_size_MHz": 1.1, "highest_NQR_line_MHz": 0.552}, "S3": {"Vzz_1e21_V_per_m2": 7.01, "asymmetry": 0.01, "isotope": "33S", "quadrupole_coupling_size_MHz": 11.8, "highest_NQR_line_MHz": 5.88}, "S4": {"Vzz_1e21_V_per_m2": 1.89, "asymmetry": 0.34, "isotope": "33S", "quadrupole_coupling_size_MHz": 3.17, "highest_NQR_line_MHz": 1.61}, "S5": {"Vzz_1e21_V_per_m2": 10.4, "asymmetry": 0.09, "isotope": "33S", "quadrupole_coupling_size_MHz": 17.5, "highest_NQR_line_MHz": 8.75}}}, "ground_state": {"method": "r²SCAN", "program": "dft", "energy_above_hull_meV_per_atom": 19, "magnetic_order": "none"}, "notes_on_the_results": {"notes": ["By Löwdin's projections, Ga's p orbital along the axis of Vzz holds 0.59 electrons, and the two across it 0.56 each on average. These counts move charge from anions to cations, so they compare only between sites with like neighbours, and to about 0.03 electron. In our tests an imbalance of under 0.2 electron followed the gradient poorly.", "Where the asymmetry is near 1, Vzz's sign and axis say little."]}, "run_times": {"this_property": ["r²SCAN single point with electric field gradients (18 atoms, 120 k-points): 43 s on 4 vCPUs (AMD EPYC).", "r²SCAN single point (18 atoms, 120 k-points): 57 s on 4 vCPUs (AMD EPYC).", "Together these used 6.7 vCPU-minutes."]}}